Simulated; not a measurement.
{"formula": "Mn(PF6)2", "space_group": "P-1", "property": "relaxed structure and formation energy", "method": {"name": "r²SCAN+U+rVV10 (U = 1.7 eV on Mn)", "program": "dft", "known_error": "On oxides and halides with a U in our tests, it missed measured formation enthalpies by 0.03 eV per atom and volumes by 2% on average; but in 131 F-rich crystals, r²SCAN+rVV10, mostly without a U, made every volume smaller than the measured one, by 6% on average. Its competing phases and elements may have used any of our builds. Put on one zero, their energies agreed within 0.13 meV per atom in nine of ten, but about one magnetic run in fifty ended in another state."}, "notes": ["The hull is built from a list of measured and predicted phases of these elements, in the same method. Most of those were relaxed by a learned potential and then loosely by DFT, which in a few left the potential's cell as it was.", "The energies of the metals with a U, and of O₂, F₂ and Cl₂, each have a shift that is fitted to measured formation enthalpies.", "In our tests on fluorides of Cr and Co, the method favoured the metal's higher valence by about 0.2 eV per metal atom, which bears on the energy above the hull.", "A label such as F1 counts that element's sites, in the structure's order.", "The formation energy is relative to Mn's fitted energy, black P (measured enthalpies usually start from red P or else from white P, which lies higher) and F₂'s fitted energy.", "Our list of phases has no other structure of this formula, so none was compared.", "Its gap is called direct or indirect in the zone of the magnetic cell, which is twice as large as the crystal's primitive cell and folds its bands.", "In our tests on five chlorides and bromides, the gap in r²SCAN with a U was up to 1.5 eV too narrow. We have tested no fluoride, whose gap may be several eV too narrow.", "r²SCAN+U+rVV10 can choose the wrong magnetic order, or give one to a crystal that really has none."], "structure": {"cell": {"a": 4.787, "b": 5.199, "c": 8.165, "alpha": 74.35, "beta": 90.19, "gamma": 62.11}, "sites": [["Mn", "1a", 0, 0, 0], ["P", "2i", 0.2504, 0.5103, 0.7375], ["F", "2i", -0.0039, 0.7179, 0.574], ["F", "2i", 0.0045, 0.712, 0.8562], ["F", "2i", 0.0791, 0.2895, 0.788], ["F", "2i", 0.4157, 0.7145, 0.7163], ["F", "2i", 0.5057, 0.714, 0.3522], ["F", "2i", 0.5039, 0.7171, 0.0714]], "relaxed_in": "r²SCAN+U+rVV10 (U = 1.7 eV on Mn)", "before_relaxation": {"source": "a guess, made by putting other elements into another crystal's structure, and relaxing or resizing it with learned potentials", "space_group": "P-1", "cell": {"a": 4.926, "b": 5.272, "c": 8.431, "alpha": 74.64, "beta": 89.72, "gamma": 62.4}, "sites": [["Mn", "1a", 0, 0, 0], ["P", "2i", 0.2721, 0.4981, 0.7507], ["F", "2i", 0.032, 0.6978, 0.5918], ["F", "2i", 0.0317, 0.7072, 0.8631], ["F", "2i", 0.095, 0.2889, 0.8031], ["F", "2i", 0.439, 0.6953, 0.7285], ["F", "2i", 0.4934, 0.7299, 0.3347], ["F", "2i", 0.4945, 0.7214, 0.0653]]}}, "values": {"formation_energy_eV_per_atom": -2.832, "energy_above_hull_meV_per_atom": 0, "band_gap_eV": 6.08, "gap_is_direct": true, "least_direct_gap_eV": 6.08, "density_g_per_cm3": 3.35, "volume_Å3_per_atom": 11.4, "magnetic_order": "antiferromagnetic", "kind_of_order_is_decided_in_this_method": true, "net_moment_μB_per_formula_unit": 0.0, "dimensions_of_bonding": 2, "is_polar": false, "nearest_neighbours_Å": {"P–F": 1.55, "Mn–F": 2.13}, "neighbours": {"Mn": "6 F at 2.13 Å [MnF₆ octahedron, angles 87 to 93°]", "P": "6 F at 1.55 to 1.71 Å", "F1, F4 and F5": "1 P at 1.55 to 1.57 Å", "F2, F3 and F6": "1 P at 1.67 to 1.71 Å and 1 Mn at 2.13 Å (P–F–Mn 134 to 143°)"}, "lowest_mixture_of_other_formulas": [{"formula": "PF5", "space_group": "P6_3/mmc", "share_of_atoms": 0.8, "formation_energy_eV_per_atom": -2.803, "structure_is_from": "the Materials Project"}, {"formula": "MnF2", "space_group": "Pbcn", "share_of_atoms": 0.2, "formation_energy_eV_per_atom": -2.944, "structure_is_from": "the Materials Project"}], "energy_above_that_mixture_meV_per_atom": -1}, "notes_on_the_results": {"notes": ["DFT reaches this structure both by itself and after a learned potential has taken the relaxation's first steps. No distortion of lower symmetry was looked for, except any that an order of spins or orbitals brings, so the crystal may be unstable against one.", "The lowest orders that were compared lie within 1 meV per magnetic atom of each other, so in this method the crystal would order only below about 10 K, if at all, unless other pairs of spins couple more strongly.", "Through its 6 F, Mn shares corners with 6 P. Through its 6 F, P shares corners with 3 Mn.", "The strongest bonds, judged by their lengths, form layers, and the shortest contact between those is F–F at 2.83 Å.", "The MnF₂ in the mixture lies 3 meV per atom below its usual form, which is in space group P4_2/mnm (COD 9007535).", "Occupations of the d shells' natural orbitals, out of 1 for each spin, with U = 1.7 eV on Mn: Mn, majority 1.00 × 3, 0.99 × 2 and minority 0.06 × 2, 0.02 × 3."]}, "run_times": {"relaxation_and_ground_state": ["The learned potential PET-OMat, first guess at the structure, which DFT may not use (15 atoms): 17 s on 4 vCPUs (AMD EPYC).", "r²SCAN+U+rVV10 single point, 14 runs (spin-polarised): from 6 s (15 atoms, 60 k-points) to 11 s (15 atoms, 80 k-points, light settings) on 16 vCPUs (AMD EPYC), summing to 1.9 min.", "r²SCAN+U+rVV10 relaxation, 6 runs (spin-polarised): from 11 s (15 atoms, 75 k-points, 2 steps) to 26 s (30 atoms, 128 k-points, 2 steps) on 16 vCPUs (AMD EPYC), summing to 1.8 min.", "r²SCAN+U+rVV10 single point with band energies, 2 runs (30 atoms, 128 k-points, spin-polarised): 38 s (bands at 31 k-points) and 55 s (bands at 108 k-points) on 16 vCPUs (AMD EPYC).", "Together these used 86 vCPU-minutes."]}}